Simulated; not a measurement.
{"formula": "SnTaNbO6", "space_group": "Cm", "property": "second-order optical susceptibility", "method": {"name": "r²SCAN perturbation theory to third order, for the electrons at low frequency with the ions held", "program": "The DFT code, with our own scripts for the figures over directions", "known_error": "In our tests on 17 crystals with gaps over 1.5 eV in r²SCAN, a main entry was typically 15% from the one measured with infrared light and at worst 3 times it, in NaNO₂, and small entries were far rougher."}, "notes": ["The response has local fields but no excitons, and keeps r²SCAN's own gap, which is about 2.5 eV on its k-mesh, though a mesh can miss the band edges.", "d is half of χ⁽²⁾, in Voigt's notation with x along a, y along b and z normal to both. Symmetry, and Kleinman's at low frequency, gives the entries that aren't listed, and all change sign in the inverted crystal.", "A powder's d is Kurtz and Perry's root mean square over orientations, which ignores phase matching. The largest d is a size, without its sign.", "Where a cation has a lone pair, as Pb, Bi and Sn can, r²SCAN can greatly overstate the polar distortion, as it did in PbTiO₃ and Sn₂P₂S₆.", "The values leave out spin–orbit coupling.", "The remaining notes are on the crystal's structure and ground state.", "The gap in r²SCAN is typically 20 to 30% too narrow, by our tests."], "caution": "Some of these results are doubtful; see the notes after them.", "values": {"powder_d_pm_per_V": 3.17, "largest_d_with_pump_and_harmonic_polarised_alike_pm_per_V": 5.34, "light_polarised_for_that_d": "at θ = 54° from z and φ = 0° from x", "d_pm_per_V": {"d31": 3.89, "d12": -2.64, "d33": 1.17, "d11": 0.92, "d32": 0.2, "d13": 0.15}, "refractive_indices_for_light_polarised": {"at θ = 41° from z and φ = 180° from x": 2.084, "along b": 2.163, "at θ = 49° from z and φ = 0° from x": 2.312}, "miller_ratio_pm_per_V": 0.058}, "structure": {"cell": {"a": 9.937, "b": 3.839, "c": 7.643, "beta": 113.42}, "sites": [["Sn", "2a", 0, 0, 0], ["Ta", "2a", 0.1856, 0, 0.6486], ["Nb", "2a", 0.8271, 0, 0.4028], ["O", "2a", 0.0358, 0, 0.7371], ["O", "2a", 0.3076, 0, 0.4664], ["O", "2a", 0.3534, 0, 0.8748], ["O", "2a", 0.7009, 0, 0.1607], ["O", "2a", 0.7088, 0, 0.5972], ["O", "2a", 1.0049, 0, 0.3827]], "relaxed_in": "r²SCAN", "starting_structure": "a calculated one, made by putting other elements into a structure from the Materials Project or the Crystallography Open Database and relaxing it with the learned potential PET-OMat"}, "ground_state": {"method": "r²SCAN", "program": "dft", "energy_above_hull_meV_per_atom": 86, "magnetic_order": "none"}, "notes_on_the_results": {"notes": ["Miller's ratio is the powder's d over the cube of the mean linear susceptibility. The run bounds its own numerical error at 0.03 pm/V in an entry of d.", "A vibration at Γ is imaginary, at 68i cm⁻¹, so in r²SCAN the crystal would distort, unless zero-point motion or heat holds it. The values are for the structure as it stands."]}, "run_times": {"this_property": ["r²SCAN DFPT Raman tensors and χ⁽²⁾ with their ground state (9 atoms, 108 k-points, further k-points of its own for the field's response): 65 s on 16 vCPUs (Intel Xeon)."]}}